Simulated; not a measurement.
{"formula": "ZrO2", "space_group": "P2_1/c", "property": "elastic stiffness", "method": {"name": "r²SCAN, from the stresses under strains of about 1% with the atoms relaxed, at 0 K", "program": "dft", "known_error": "In our tests of r²SCAN on semiconductors and insulators without moments, the bulk modulus was typically 6% from the measured one (167 crystals), and the shear modulus 4%, mostly too high (57)."}, "notes": ["The constants are the independent ones, in Voigt's notation, with x along a and y in the plane of a and b.", "The first three moduli are a polycrystal's, as Hill's means of Reuss's and Voigt's bounds, and they give the sound speeds and the Debye temperature. The hydrostatic bulk modulus is a single crystal's, in the limit of zero pressure. The minimum conductivity is Cahill's estimate of what vibrations alone would carry in the same solid fully disordered, at high temperature, and isn't the crystal's.", "An elastically stable crystal can still have unstable vibrations.", "The remaining notes are on the crystal's structure and ground state.", "The gap in r²SCAN is typically 20 to 30% too narrow, by our tests."], "caution": "The crystal's structure or ground state is in some doubt; see the notes after the results.", "structure": {"cell": {"a": 5.154, "b": 5.226, "c": 5.331, "beta": 99.41}, "sites": [["Zr", "4e", 0.2239, 0.0421, 0.2903], ["O", "4e", 0.0503, 0.7573, 0.0222], ["O", "4e", 0.4311, 0.1671, 0.6554]], "relaxed_in": "r²SCAN", "starting_structure": "a calculated one from the Open Quantum Materials Database"}, "values": {"bulk_modulus_GPa": 189, "shear_modulus_GPa": 91.6, "young_modulus_GPa": 237, "poisson_ratio": 0.29, "elastically_stable": true, "elastic_constants_GPa": {"C11": 320, "C12": 175, "C13": 88.1, "C22": 397, "C23": 165, "C33": 249, "C44": 86.1, "C55": 88.7, "C66": 129, "C15": 47.6, "C25": -5.8, "C35": 9.1, "C46": -9.9}, "density_g_per_cm3": 5.78, "hydrostatic_bulk_modulus_GPa": 176, "bulk_modulus_bounds_GPa": [176, 203], "shear_modulus_bounds_GPa": [86.5, 96.7], "universal_anisotropy_index": 0.74, "bulk_over_shear_modulus": 2.07, "young_moduli_along_x_y_z_GPa": [214, 229, 179], "linear_compressibilities_along_x_y_z_per_TPa": [2.44, 0.11, 3.13], "longitudinal_sound_speed_km_per_s": 7.34, "transverse_sound_speed_km_per_s": 3.98, "mean_sound_speed_km_per_s": 4.44, "debye_temperature_K": 581, "minimum_lattice_thermal_conductivity_W_per_m_K": 1.6}, "measured": ["The measured bulk modulus is 187 GPa (quoted by Delarmelina et al., Physical Chemistry Chemical Physics, 2020).", "The measured isotropic Young's modulus is 244 GPa, extrapolated to zero porosity, at 0 °C, from a fit to published data, on polycrystals (assessed by Munro, Journal of Research of the National Institute of Standards and Technology, 2004).", "Crystals usually soften as they warm, so a modulus that is measured at room temperature tends to lie below the true one at 0 K.", "Measured: Poisson's ratio 0.3 (monoclinic, ceramic).", "Measured: Young's modulus 245 GPa (monoclinic).", "Measured: Young's modulus 241 GPa (monoclinic).", "Measured: Young's modulus 244 GPa (monoclinic, polycrystal, 298 K).", "Measured: bulk modulus 210 GPa (ZrO2 type, 7-coordinated).", "Measured: density 5.68 g/cm³ (α).", "Measured: density 5.83 g/cm³ (monoclinic, theoretical density).", "Measured: density 5850 kg/m³, or 5.85 g/cm³ (monoclinic baddeleyite, 298 K).", "Measured on ZrO2 (phase not stated): longitudinal speed of sound 7020 m/s (ceramic, sample density 5.70 g/cm3).", "Measured: shear modulus 97 GPa (baddeleyite).", "Measured: shear modulus 97 GPa (monoclinic, polycrystal, extrapolated to zero porosity).", "Measured: shear modulus 96 GPa (monoclinic, polycrystal, 298 K).", "Measured on ZrO2 (phase not stated): transverse speed of sound 3.66 km/s (ceramic, sample density 5.70 g/cm3).", "Measured on ZrO2 (phase not stated): transverse speed of sound 3660 m/s (ceramic, sample density 5.70 g/cm3)."], "ground_state": {"method": "r²SCAN", "program": "dft", "energy_above_hull_meV_per_atom": 0, "magnetic_order": "none"}, "notes_on_the_results": {"notes": ["The remaining notes are on the crystal's structure and ground state.", "The crystal's relaxation moved far from the starting structure."]}, "run_times": {"this_property": ["r²SCAN relaxation in a fixed cell for the elastic constants, 9 runs (12 atoms, 126 k-points): from 5 s (1 step) to 14 s (5 steps) on 16 vCPUs (AMD EPYC), summing to 96 s."]}}